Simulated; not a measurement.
{"formula": "HoTi2Ga4", "space_group": "I4/mmm", "property": "relaxed structure and formation energy", "method": {"name": "r²SCAN", "program": "our DFT code", "known_error": "On compounds of trivalent lanthanides with 4f in the core in our tests, it missed measured volumes by 1.5% and five formation enthalpies by 0.1 eV per atom on average. Its competing phases and elements may have used one too. Put on one zero, their energies agreed within 0.13 meV per atom in nine of ten, but about one magnetic run in fifty ended in another state."}, "notes": ["A learned potential took the relaxation's first steps, and DFT finished it. No distortion of lower symmetry was looked for, except any that an order of spins or orbitals brings, so the crystal may be unstable against one.", "The hull is built from a list of measured and predicted phases of these elements, in the same method. Most of those were relaxed by a learned potential and then loosely by DFT, which in a few left the potential's cell as it was.", "The states at the Fermi level are averaged over about 0.1 eV.", "Our list of phases has no other structure of this formula, so none was compared.", "Ho is calculated as trivalent, with its 4f electrons held in the core, so their moment and levels are left out. Its PAW file is pslibrary's, regenerated with an added f projector that was set by agreement with VASP.", "Holding 4f in the core leaves false steps in formation energy from one lanthanide to the next. The energy above the hull mostly cancels these steps. A frozen 4f shell overstates the lanthanides' contraction. In our r²SCAN tests against measured cells, insulators' volumes were typically 2% too large with Pr or Nd and 1 to 2% too small with Dy to Tm, against 0.5% too large with Y, La or Lu.", "r²SCAN can give a metal moments that are too large, or that the real one lacks, and can choose the wrong order."], "values": {"formation_energy_eV_per_atom": -0.61, "energy_above_hull_meV_per_atom": 13, "band_gap_eV": 0.0, "states_at_fermi_level_per_eV_per_atom": 0.51, "unenhanced_sommerfeld_coefficient_mJ_per_K2_per_mol_of_atoms": 1.19, "density_g_per_cm3": 7.3, "volume_Å3_per_atom": 17.53, "magnetic_order_without_4f_moments": "antiferromagnetic", "kind_of_order_is_decided_in_this_method": true, "net_moment_without_4f_moments_μB_per_formula_unit": 0.0, "dimensions_of_bonding": 3, "is_polar": false, "nearest_neighbours_Å": {"Ga–Ga": 2.59, "Ti–Ti": 2.77, "Ho–Ga": 2.87}, "neighbours": {"Ho": "12 Ga (4 at 2.87 and 8 at 3.32 Å) and 8 Ti at 3.61 Å", "Ti": "2 Ti at 2.77 Å, 8 Ga at 2.78 Å and 4 Ho at 3.61 Å", "Ga": "4 Ga (2 at 2.59 and 2 at 2.96 Å), 4 Ti at 2.78 Å and 3 Ho (1 at 2.87 and 2 at 3.32 Å)"}, "lowest_mixture_of_other_formulas": [{"formula": "TiGa", "space_group": "P4/mmm", "share_of_atoms": 0.571, "formation_energy_eV_per_atom": -0.527, "structure_is_from": "the Materials Project"}, {"formula": "HoGa2", "space_group": "P6/mmm", "share_of_atoms": 0.429, "formation_energy_eV_per_atom": -0.751, "structure_is_from": "the Materials Project"}], "energy_above_that_mixture_meV_per_atom": 13}, "structure": {"cell": {"a": 6.659, "c": 5.534}, "sites": [["Ho", "2a", 0, 0, 0], ["Ti", "4d", 0, 0.5, 0.25], ["Ga", "8h", 0.3053, 0.3053, 0]], "relaxed_in": "r²SCAN", "before_relaxation": {"source": "a calculated one from the Materials Project", "space_group": "I4/mmm", "cell": {"a": 6.705, "c": 5.423}, "sites": [["Ho", "2a", 0, 0, 0], ["Ti", "4d", 0, 0.5, 0.25], ["Ga", "8h", 0.3028, 0.3028, 0]]}}, "measured": ["The measured magnetic order of its Ho atoms is ferromagnetic, by neutron diffraction (Saad et al., 2018). The calculation holds the 4f electrons of Ho in the core, and so leaves out their moments.", "A real order can be non-collinear, or repeat over a longer distance than any of the few arrangements that are calculated."], "notes_on_the_results": {"notes": ["The formation energy is relative to hcp Ho (taken without spin, though weak 5d moments would lower it by about 20 meV per atom), ω-Ti (lower in r²SCAN than its usual form) and α-Ga.", "The relaxed crystal is itself among the listed phases, one from the Materials Project, and the Materials Project or the COD lists a sample in its space group."]}, "run_times": {"relaxation_and_ground_state": ["The learned potential PET-OMat, first guess at the structure, which DFT may not use (7 atoms): 8 s on 4 vCPUs (Intel Xeon).", "Our DFT code, r²SCAN single point, 11 runs: from 9 s (7 atoms, 96 k-points, spin-polarised) to 27 s (14 atoms, 180 k-points, spin-polarised, light settings) on 4 vCPUs (AMD EPYC), summing to 3.0 min.", "Our DFT code, r²SCAN single point, 7 runs (spin-polarised): from 10 s (14 atoms, 180 k-points, light settings) to 26 s (28 atoms, 128 k-points, light settings) on 16 vCPUs (AMD EPYC), summing to 1.9 min.", "Our DFT code, r²SCAN relaxation, 3 runs (spin-polarised): from 12 s (7 atoms, 7×7×7 k-mesh, 5 steps) to 23 s (14 atoms, 360 k-points, 5 steps) on 16 vCPUs (AMD EPYC), summing to 48 s.", "Our DFT code, r²SCAN single point (28 atoms, 108 k-points, spin-polarised, light settings): 74 s on 16 vCPUs (AMD EPYC).", "Our DFT code, r²SCAN single point with band energies (14 atoms, 360 k-points, bands at 108 k-points, spin-polarised): 28 s on 16 vCPUs (AMD EPYC).", "Together these used 83 vCPU-minutes."]}}